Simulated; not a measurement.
{"formula": "RbAgHCl3", "space_group": "C2/m", "property": "spin–orbit splittings at the band edges", "method": {"name": "r²SCAN with spin–orbit coupling", "program": "dft", "known_error": "In our tests on 11 semiconductors with no atom heavier than tellurium, r²SCAN's split-off energies were typically 5% under the measured ones (in Carrier and Wei, arXiv:cond-mat/0403409), while its gaps are usually too narrow, and its spin splittings have had only one test against measurement (Sakano et al., arXiv:1205.3005)."}, "notes": ["The bands, and so the gap, were made self-consistent with spin–orbit coupling, with no atom moved.", "The crystal has an inversion, which with time reversal keeps every level twofold, so no band's spins are split.", "Coordinates of k are in the reciprocal axes of the conventional cell.", "The remaining notes are on the crystal's structure and ground state.", "r²SCAN+rVV10 puts Cu's and Ag's filled d levels too high, so such a compound's gap is typically 1 to 2 eV too narrow, and can close."], "structure": {"cell": {"a": 11.515, "b": 7.235, "c": 7.954, "beta": 112.67}, "sites": [["Rb", "4i", 0.1975, 0, 0.673], ["Ag", "4g", 0, 0.2126, 0], ["H", "4i", 0.3993, 0, 0.2289], ["Cl", "4i", 0.2762, 0, 0.1449], ["Cl", "8j", 0.0538, 0.2509, 0.3131]], "relaxed_in": "r²SCAN+rVV10", "starting_structure": "a calculated one from the Alexandria database"}, "values": {"r²SCAN_gap_without_the_coupling_eV": 3.44, "r²SCAN_gap_with_the_coupling_eV": 3.42, "valence_top_at": "zone-boundary point k = (1, 0, −0.5)", "conduction_bottom_at": "Γ", "valence_spin_splitting_meV": 0, "valence_spin_splitting_coefficient_α_eV_Å": 0, "conduction_spin_splitting_meV": 0, "conduction_spin_splitting_coefficient_α_eV_Å": 0}, "ground_state": {"method": "r²SCAN+rVV10", "program": "dft", "energy_above_hull_meV_per_atom": 89, "magnetic_order": "none"}, "notes_on_the_results": {"notes": ["Without the coupling, neither edge is a threefold level that lies clear of the other bands, so no split-off energy is given."]}, "run_times": {"this_property": ["r²SCAN single point, 2 runs (12 atoms): 5 s (30 k-points) and 12 s (144 k-points) on 4 vCPUs (Intel Xeon).", "r²SCAN single point with band energies (12 atoms, 30 k-points, bands at 75 k-points): 7 s on 16 vCPUs (Intel Xeon).", "r²SCAN single point with band energies, 2 runs (12 atoms, 30 k-points): 10 s (bands at 15 k-points) and 14 s (bands at 21 k-points) on 4 vCPUs (Intel Xeon).", "r²SCAN+SOC single point with band energies (12 atoms, 30 k-points, with a search for the band edges over many further k-points): 11 s on 16 vCPUs (Intel Xeon).", "Together these used 7.5 vCPU-minutes."]}}